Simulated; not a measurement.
{"formula": "Y3Ni4Cu2", "space_group": "C2/m", "property": "relaxed structure and formation energy", "method": {"name": "r²SCAN", "program": "dft", "known_error": "On alloys and other crystals with few anions or none in our tests, it missed measured formation enthalpies by 0.05 eV per atom and volumes by 1.5% on average. Its competing phases and elements may have used any of our builds. Put on one zero, their energies agreed within 0.13 meV per atom in nine of ten, but about one magnetic run in fifty ended in another state."}, "notes": ["A learned potential took the relaxation's first steps, and DFT finished it. No distortion of lower symmetry was looked for, except any that an order of spins or orbitals brings, so the crystal may be unstable against one.", "The hull is built from a list of measured and predicted phases of these elements, in the same method. Most of those were relaxed by a learned potential and then loosely by DFT, which in a few left the potential's cell as it was.", "In our tests the cohesive energies of 22 transition metals missed by 0.4 eV per atom on average, and a compound carries its elements' errors in proportion.", "The states at the Fermi level are averaged over about 0.1 eV.", "A label such as Y1 counts that element's sites, in the structure's order.", "The formation energy is relative to hcp Y (ferromagnetic in r²SCAN, unlike the real metal; the moments lower that metal by about 40 meV per Y atom), ferromagnetic fcc Ni and fcc Cu.", "Our list of phases has no other structure of this formula, so none was compared."], "structure": {"cell": {"a": 9.49, "b": 4.085, "c": 8.002, "beta": 100.94}, "sites": [["Y", "2a", 0, 0, 0], ["Y", "4i", 0.3797, 0, 0.6258], ["Ni", "4i", 0.0879, 0, 0.6338], ["Ni", "4i", 0.2676, 0, 0.9199], ["Cu", "4i", 0.3095, 0, 0.229]], "relaxed_in": "r²SCAN", "before_relaxation": {"source": "a calculated one from the Alexandria database", "space_group": "C2/m", "cell": {"a": 9.571, "b": 4.117, "c": 8.065, "beta": 100.66}, "sites": [["Y", "2a", 0, 0, 0], ["Y", "4i", 0.3792, 0, 0.6256], ["Ni", "4i", 0.0868, 0, 0.6328], ["Ni", "4i", 0.2693, 0, 0.9197], ["Cu", "4i", 0.3095, 0, 0.23]]}}, "values": {"formation_energy_eV_per_atom": -0.315, "energy_above_hull_meV_per_atom": 15, "cohesive_energy_eV_per_atom": 4.62, "band_gap_eV": 0.0, "states_at_fermi_level_per_eV_per_atom": 0.57, "unenhanced_sommerfeld_coefficient_mJ_per_K2_per_mol_of_atoms": 1.34, "density_g_per_cm3": 6.85, "volume_Å3_per_atom": 16.92, "magnetic_order": "none", "dimensions_of_bonding": 3, "is_polar": false, "nearest_neighbours_Å": {"Ni–Cu": 2.41, "Y–Ni": 2.73}, "neighbours": {"Y1": "8 Ni (2 at 2.73, 4 at 2.99 and 2 at 3.20 Å), 6 Cu (2 at 3.15 and 4 at 3.47 Å) and 4 Y at 3.63 Å", "Y2": "6 Ni at 2.76 to 2.97 Å, 4 Cu (1 at 2.96, 2 at 3.09 and 1 at 3.12 Å) and 5 Y (1 at 3.32, 2 at 3.52 and 2 at 3.63 Å)", "Ni1": "2 Cu at 2.43 Å, 2 Ni at 2.45 and 2.58 Å and 6 Y at 2.78 to 3.20 Å", "Ni2": "3 Cu (2 at 2.41 and 1 at 2.43 Å), 3 Ni (2 at 2.47 and 1 at 2.58 Å) and 4 Y (1 at 2.73, 1 at 2.76 and 2 at 2.99 Å)", "Cu": "5 Ni (2 at 2.41 and 3 at 2.43 Å) and 5 Y at 2.96 to 3.15 Å"}, "lowest_mixture_of_other_formulas": [{"formula": "Y2Ni2Cu", "space_group": "Immm", "share_of_atoms": 0.513, "formation_energy_eV_per_atom": -0.338, "structure_is_from": "Alexandria"}, {"formula": "Y3Ni7Cu2", "space_group": "R-3m", "share_of_atoms": 0.41, "formation_energy_eV_per_atom": -0.337, "structure_is_from": "Alexandria"}, {"formula": "YCu2", "space_group": "Imma", "share_of_atoms": 0.077, "formation_energy_eV_per_atom": -0.244, "structure_is_from": "the Materials Project"}], "energy_above_that_mixture_meV_per_atom": 15}, "notes_on_the_results": {"notes": ["The relaxed crystal is itself among the listed phases, one from Alexandria.", "No lower state came from starting with parallel or opposed spins."]}, "run_times": {"relaxation_and_ground_state": ["The learned potential PET-OMat, first guess at the structure, which DFT may not use (9 atoms): 11 s on 4 vCPUs (AMD EPYC).", "r²SCAN single point, 3 runs (9 atoms): from 24 s (240 k-points, light settings) to 36 s (72 k-points, spin-polarised) on 4 vCPUs (Intel Xeon), summing to 85 s.", "r²SCAN single point, 9 runs: from 10 s (9 atoms, 240 k-points, spin-polarised, light settings) to 29 s (18 atoms, 120 k-points, spin-polarised, light settings) on 16 vCPUs (Intel Xeon), summing to 2.6 min.", "r²SCAN relaxation (9 atoms, 240 k-points, 5 steps): 6 s on 16 vCPUs (AMD EPYC).", "r²SCAN single point with band energies (9 atoms, 300 k-points, bands at 432 k-points): 22 s on 16 vCPUs (Intel Xeon).", "Together these used 56 vCPU-minutes."]}}